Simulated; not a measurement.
{"formula": "LiAcSnSe3", "space_group": "P2_1/m", "property": "electric field gradients and quadrupole couplings", "method": {"name": "r²SCAN+rVV10", "program": "dft", "known_error": "In our tests on 74 crystals, 83 quadrupole couplings of various elements lay typically 10% from the measured ones, and within 25% four times in five, though small ones can be far off."}, "notes": ["The gradients are for atoms at rest. Vzz is the tensor's principal value of largest size. A coupling is the size of eQVzz/h, for the isotope's tabulated quadrupole moment Q (Stone, IAEA, INDC(NDS)-0833, 2021). A site's number counts its element's sites in the structure's order.", "Spin–orbit coupling is left out, which can move the gradients at and beside Sn. In our tests it moved some heavy elements' by next to nothing, and Bi's in Bi₂Se₃ by over half.", "We haven't compared a gradient at Ac with measurement, so the known error doesn't cover it.", "The remaining notes are on the crystal's structure and ground state.", "The gap in r²SCAN+rVV10 is typically 20 to 30% too narrow, by our tests."], "caution": "Some of these results are doubtful; see the notes after them.", "values": {"sites": {"Li": {"Vzz_1e21_V_per_m2": 0.045, "asymmetry": 0.28, "Vzz_axis": "at 75° to its shortest bond (to Se)", "isotope": "7Li", "quadrupole_coupling_size_MHz": 0.043, "highest_NQR_line_MHz": 0.022}, "Ac": {"Vzz_1e21_V_per_m2": 15.4, "asymmetry": 0.22}, "Sn": {"Vzz_1e21_V_per_m2": -8.19, "asymmetry": 0.07}, "Se1": {"Vzz_1e21_V_per_m2": -9.16, "asymmetry": 0.27}, "Se2": {"Vzz_1e21_V_per_m2": -2.54, "asymmetry": 0.69}, "Se3": {"Vzz_1e21_V_per_m2": 4.09, "asymmetry": 0.89}}}, "structure": {"cell": {"a": 8.851, "b": 4.206, "c": 9.211, "beta": 101.4}, "sites": [["Li", "2e", 0.0986, 0.25, 0.0938], ["Ac", "2e", 0.1729, 0.25, 0.7268], ["Sn", "2e", 0.66, 0.25, 0.6545], ["Se", "2e", 0.1033, 0.25, 0.3736], ["Se", "2e", 0.5858, 0.25, 0.3441], ["Se", "2e", 0.8028, 0.25, 0.0157]], "relaxed_in": "r²SCAN+rVV10", "starting_structure": "a calculated one from the Alexandria database"}, "ground_state": {"method": "r²SCAN+rVV10", "program": "dft", "energy_above_hull_meV_per_atom": 74, "magnetic_order": "none"}, "notes_on_the_results": {"notes": ["Where the asymmetry is near 1, Vzz's sign and axis say little."]}, "run_times": {"this_property": ["r²SCAN+rVV10 single point with electric field gradients (12 atoms, 120 k-points): 30 s on 16 vCPUs (Intel Xeon)."]}}